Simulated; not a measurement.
{"formula": "MgZn2Ga", "space_group": "P4/mmm", "property": "orbital make-up of the electronic states", "method": {"name": "r²SCAN, with Löwdin's projections of the states", "program": "our DFT code", "known_error": "In our tests on 61 crystals, our DFT code and VASP agreed within 0.05 eV on a centre and 1 point on a share nine times in ten, but another choice of orbitals often changes a share by 10 to 60% of itself, and typically moves a centre by 0.1 eV, or by 0.3 for an early metal's d and 0.7 for a metal's p."}, "notes": ["Our DFT code projects the states on free atoms' orbitals, made orthogonal by Löwdin's method, and our own script averages over energy, so counts and shares are approximate.", "A shell's centre is the mean energy of the middle 80% of its filled states, over all its element's atoms, and its marks are the means around their 10% and 90% points. Its count includes its share of the bonds, so a formally empty shell has one too.", "In our tests against measurement (in arXiv:1505.05245 and arXiv:2007.11150), r²SCAN put the d states of Zn and Cd 1.6 to 3.2 eV too high.", "Energies are from the Fermi level, and states are counted down to −17 eV. A shell may have gaps between its marks, so its centre is a mean and needn't be a level. Weight in a distant band can pull a mark far out, and the centre too.", "Densities of states are of both spins, and are converged to about 5%, except beside narrow peaks and in dips. Those at the Fermi level are averaged over about 0.1 eV, so beside a steep edge they take in its tail."], "caution": "Some of these results are doubtful; see the notes after them.", "values": {"filled_shells": {"Zn 3d": {"electrons_per_atom": 10.0, "centre_eV": -7.76, "lower_mark_eV": -8.1, "upper_mark_eV": -7.4}, "Ga 4s": {"electrons_per_atom": 1.7, "centre_eV": -6.41, "lower_mark_eV": -9.5, "upper_mark_eV": -2.0}, "Ga 4p": {"electrons_per_atom": 3.4, "centre_eV": -3.39, "lower_mark_eV": -7.6, "upper_mark_eV": -0.7}}, "states_at_the_fermi_level_per_eV_per_atom": 0.29, "mean_states_per_eV_per_atom_in_ranges_from_the_fermi_level": {"−1.5 to 0 eV": 0.3, "−0.3 to 0 eV": 0.28, "0 to 0.3 eV": 0.28, "0 to 1.5 eV": 0.3}, "shares_at_the_fermi_level_percent": {"Ga 4p": 39, "Ga 4s": 6, "Zn 3d": 2, "the rest": 53}, "states_at_the_fermi_level_per_eV_per_atom_of_its_element": {"Zn 3d": 0.009, "Ga 4s": 0.066, "Ga 4p": 0.46}}, "structure": {"cell": {"a": 4.025, "c": 4.009}, "sites": [["Mg", "1a", 0, 0, 0], ["Zn", "2e", 0, 0.5, 0.5], ["Ga", "1c", 0.5, 0.5, 0]], "relaxed_in": "r²SCAN", "starting_structure": "a calculated one from the Alexandria database"}, "ground_state": {"method": "r²SCAN", "program": "our DFT code", "energy_above_hull_meV_per_atom": 82, "magnetic_order": "none"}, "notes_on_the_results": {"notes": ["Within 1.5 eV of the Fermi level the density of states, per eV and atom and averaged over about 0.1 eV, is highest (0.33) at −1.45 eV. Within 1.5 eV of the Fermi level it is lowest (0.27) at −0.05 eV.", "The rest of the states lies in shells that aren't named, such as most elements' outer s, or in no orbital, as between the atoms. At the Fermi level it is so large that the named shells are a poor description. Most metals' empty p shells aren't projected on, so their neighbours' counts and shares take in part of that weight.", "The remaining notes are on the crystal's structure and ground state.", "Another structure of this formula, one from Alexandria in space group Cmcm, lies 50 meV per atom below the crystal."]}, "run_times": {"this_property": ["Our DFT code, r²SCAN single point with density of states (4 atoms, 9×9×9 k-mesh, 16×16×16 k-mesh for the density of states): 14 s on 4 vCPUs (AMD EPYC)."]}}